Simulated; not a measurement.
{"formula": "NiMn2O6", "space_group": "P-31m", "property": "plasma frequency and Fermi velocity", "method": {"name": "r²SCAN+U (U = 2.4 eV on Ni and 1.7 eV on Mn)", "program": "The DFT code and BoltzTraP2 26.3.1", "known_error": "In our tests on 28 metals, its plasma frequencies missed the measured ones by 13% in the median and were mostly too high, most of all in the magnets Fe and FeSn, at 1.7 and 2.6 times the measured."}, "notes": ["BoltzTraP2 interpolated the bands from 328 irreducible k-points. The sums over the Fermi surface are at 300 K, without spin–orbit coupling. The plasma frequency is Drude's, unscreened. All electrons are taken to have one mean free path λ, which isn't calculated. Correlations that make electrons heavier are left out.", "These figures depend on the U, and this method can leave a real Mott insulator metallic.", "These are the figures of the magnetic order that is given, and can change much with that order.", "The remaining notes are on the crystal's structure and ground state.", "r²SCAN+U can choose the wrong magnetic order, or give one to a crystal that really has none."], "caution": "Some of these results are doubtful; see the notes after them.", "values": {"plasma_frequency_eV": 1.35, "rms_fermi_velocity_1e5_m_per_s": 1.61, "resistivity_times_mean_free_path_1e-16_ohm_m2": 44.8, "lowest_plasma_frequency_eV": 1.21, "highest_plasma_frequency_eV": 1.6, "resistivity_times_mean_free_path_along_best_axis_1e-16_ohm_m2": 31.9, "resistivity_times_mean_free_path_along_worst_axis_1e-16_ohm_m2": 56.1, "spin_polarisation_of_current_percent": 100}, "structure": {"cell": {"a": 4.875, "c": 4.136}, "sites": [["Ni", "1a", 0, 0, 0], ["Mn", "2d", "1/3", "2/3", 0.5], ["O", "6k", 0.3525, 0, 0.257]], "relaxed_in": "r²SCAN+U (U = 2.4 eV on Ni and 1.7 eV on Mn)", "starting_structure": "a calculated one from the Open Quantum Materials Database"}, "ground_state": {"method": "r²SCAN+U", "program": "dft", "energy_above_hull_meV_per_atom": 139, "magnetic_order": "ferrimagnetic"}, "notes_on_the_results": {"notes": ["The plasma frequency is 1.21 eV in the ab plane and 1.60 along c, with a root mean square of 1.35.", "The resistivity times λ is 56.1 × 10⁻¹⁶ Ω m² in the ab plane and 31.9 along c, with a harmonic mean of 44.8.", "The mean plasma frequency is 1.35 eV for the majority spin and 0.00 eV for the minority spin, which add in squares. In these sums the two spins have 0.25 and 0.00 states per eV and atom. With one relaxation time, the current's spin polarisation is 100%, in favour of the majority spin.", "In this method it has few carriers, whose number rests on a slight overlap of the bands, so these figures are only rough.", "The remaining notes are on the crystal's structure and ground state.", "Another structure of this formula, one from the Materials Project in space group Cmce, lies 8 meV per atom below the crystal.", "The Ni and Mn ions lie on a symmetry axis and, by a rough count from the net moment, may have their d level partly filled, and no run started from a Jahn–Teller distortion that alternates from ion to ion. So r²SCAN+U could have missed a gap that needs such a distortion, or an order of the orbitals or charges.", "The crystal comes out as a metal with its U, which suits insulators: a U favours moments, and an order of charges or orbitals that would open a gap can be missed."]}, "run_times": {"this_property": ["r²SCAN+U single point with band energies, 3 runs (9 atoms, 1,200 k-points, spin-polarised): from 8 s (bands at 124 k-points) to 19 s (bands at 320 k-points) on 16 vCPUs (AMD EPYC), summing to 37 s.", "BoltzTraP2, band interpolation and Boltzmann transport, 2 runs (9 atoms, 4 bands): 4 s (124 irreducible k-points) and 5 s (328 irreducible k-points) on 4 vCPUs (AMD EPYC).", "Together these used 10 vCPU-minutes."]}}